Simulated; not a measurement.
{"material": "amorphous Al₂O₃", "defect": "P in place of Al", "method": "These results are calculated by density functional theory, in the hybrid HSE06 unless a key names another functional. The film is modelled by 6 periodic cells, with no surface, which were chosen from 8 for a low energy and a wide gap. First the learned potential PET-MAD-S 1.6 quenched them from the melt at about 60 K/ps, with springs to keep hot anions from pairing. r²SCAN then aged each by keeping whichever of over 100 local disturbances lowered it, and r²SCAN+rVV10 relaxed it to zero stress. Plain r²SCAN then relaxed its atoms once more. Each site is a random Al atom of a cell. The film only relaxes about the defect, and isn't melted or annealed with it, so an impurity that was there during growth may be bonded otherwise. Our plane-wave PAW DFT code relaxed each charge at fixed volume and spin, first in r²SCAN (500 eV) from distorted starts and from the neighbouring charges' structures, and then in HSE06 (450 eV) from the best of those, at the k-point (¼, ¼, ¼), with Γ too for the band edges. Spin–orbit coupling and zero-point motion are left out. Charged cells have Kumagai and Oba's correction, and vertical levels that of Gake et al., both in our own code, with the film's dielectric constants from perturbation theory in r²SCAN, at Γ in one to three of its cells.", "known_error": "In our tests, mostly on vacancies, H and main-group guests in oxides and nitrides, a site's thermodynamic level in HSE06 moved by 0.05 eV in VASP at the same structures (root mean square), by 0.2 in a cell four times as large, and by 0.2 with 60% more starts, which moved a mean of six sites by 0.1. Most hardly moved, and a few by 1 eV or more. Those starts moved HSE06's vertical levels by 0.4 eV, and formation energies in both HSE06 and r²SCAN by 0.2, apart from two sites in Si₃N₄. Where we compared them, HSE06's gaps of such cells lay from about 1.5 eV under measured ones (SiO₂ and AlN) to about 1 over (Nb₂O₅), so whether a level near an edge is in a real film's gap isn't settled.", "check_against_measurements": "In HSE06, eleven vertical levels in amorphous oxides were 0.9 eV from measured absorption, photoemission and detrapping energies (root mean square), which misses our bar of 0.6, though an absorption also has the attraction that these leave out. The error in a change was 1.2 eV, against 2.1 for predicting none. HSE06's thermodynamic levels in two silicate glasses failed against redox potentials in melts: under 80% of pairs were in order, and changes were worse than predicting none. A melt compensates each charge and these cells don't, and the errors follow the defect's charge, by about 1 eV for each unit.", "definitions": "A level is the Fermi level at which two relaxed charges are equal in energy, whatever barrier lies between them. A vertical level keeps the atoms of its first charge, and has no attraction between electron and hole. Each method's edges are its own highest filled and lowest empty levels of the same cell with nothing added. They can be tail states, and they and the film's own traps can lie on the miscoordinated atoms that a fast quench leaves. U is the level at which a charge gains an electron less that at which it loses one. It is given only at sites where every carrier is on or beside the defect, and the spin on the P changes in both steps with no bond between anions made or broken, so its mean needn't be the difference of the mean levels. A carrier counts as spread if under about half of it lies in a sphere of 15 atoms' volume. So small a cell can't hold a shallow, hydrogen-like state. A state with no unpaired electron is spin-restricted. Each method has its own state of each charge, which is the lowest that it found, except that one with a spread carrier has to be 0.7 eV lower to count, and one with a carrier trapped elsewhere 0.5 eV. Charges that weren't tried can be lower, as the film itself can trap further carriers. A bond is any contact within 0.45 Å of the covalent radii's sum that no third atom bridges at over 80°. Formation energies have the Fermi level at the method's own valence edge, and exchange atoms with black P and fcc Al. They leave out what the glass itself gained, where undoing the defect shows a gain. If the P held all the change, its formal valence would be the charge plus 3. An atom's spin or share is that in its Voronoi cell.", "charges_tried": ["+2", "+1", "0", "−1"], "site": "1 of 6", "place_angstrom": [1.97, 8.17, 0.34], "bonds_of_the_Al_that_was_there_in_r2scan": "O at 1.73, O at 1.77, O at 1.79, O at 1.81 Å", "the_host_cells_atoms_by_number_of_bonds_in_r2scan": {"Al": {"4": 16, "5": 25, "6": 3}, "O": {"3": 57, "4": 9}}, "structure_before_relaxing_made_from_the_r2scan_host": {"lattice_angstrom": [[10.449, 0.259, -0.019], [0.262, 10.756, 0.165], [-0.018, 0.166, 10.526]], "positions_angstrom": {"Al1": [6.58, 10.98, 6.12], "Al2": [1.52, 3.31, 2.31], "Al3": [10.37, 10.93, 10.51], "Al4": [8.77, 9.14, 6.63], "Al5": [0.96, 8.06, 4.69], "Al6": [7.98, 6.15, 5.68], "Al7": [7.41, 5.79, 0.95], "Al8": [1.61, 1.05, 4.25], "Al9": [8.69, 9.91, 3.99], "Al10": [6.87, 8.11, 9.58], "Al11": [3.22, 6.97, 6.41], "Al12": [0.59, 3.12, 9.96], "Al13": [7.49, 10.69, 8.89], "Al14": [7.81, 3.78, 6.49], "Al15": [9.69, 1.61, 2.25], "Al16": [3.84, 7.44, 8.91], "Al17": [6.01, 8.2, 6.85], "Al18": [8.77, 5.45, 8.91], "Al19": [4.64, 2.1, 4.0], "Al20": [2.36, 0.94, 8.54], "Al21": [9.95, 7.95, 9.27], "Al22": [9.3, 7.01, 3.03], "Al23": [0.28, 5.63, 0.72], "Al24": [6.92, 1.86, 1.5], "Al25": [3.53, 3.02, 10.41], "Al26": [8.29, 2.46, 8.82], "Al27": [2.07, 0.73, 1.0], "Al28": [0.48, 2.52, 6.94], "Al29": [1.43, 8.69, 7.69], "Al30": [2.34, 6.33, 3.1], "Al31": [4.79, 7.46, 1.51], "Al32": [3.37, 9.71, 3.6], "Al33": [5.03, 2.28, 7.23], "Al34": [3.55, 10.23, 6.75], "Al35": [7.92, 4.07, 3.42], "Al36": [2.69, 4.0, 5.0], "Al37": [4.94, 5.2, 5.42], "Al38": [5.03, 4.35, 2.28], "Al39": [3.0, 4.25, 7.91], "Al40": [9.11, 1.53, 5.36], "Al41": [6.05, 3.78, 9.64], "Al42": [5.94, 10.16, 3.1], "Al43": [8.3, 9.64, 1.15], "O44": [1.94, 4.58, 3.37], "O45": [7.37, 9.26, 7.85], "O46": [2.87, 2.28, 4.47], "O47": [5.61, 1.81, 5.51], "O48": [8.24, 3.07, 4.85], "O49": [7.26, 5.09, 9.97], "O50": [0.45, 1.38, 5.6], "O51": [5.01, 6.96, 5.99], "O52": [10.07, 8.86, 7.75], "O53": [2.48, 8.13, 3.67], "O54": [6.75, 4.95, 2.36], "O55": [8.8, 0.74, 9.12], "O56": [8.7, 5.3, 7.07], "O57": [3.09, 5.77, 5.11], "O58": [8.58, 5.74, 4.06], "O59": [0.42, 1.44, 0.49], "O60": [3.13, 1.2, 10.1], "O61": [4.38, 0.35, 3.52], "O62": [6.9, 3.4, 7.97], "O63": [2.2, 10.81, 2.81], "O64": [1.96, 10.34, 7.85], "O65": [0.55, 2.14, 3.14], "O66": [9.4, 3.76, 9.33], "O67": [7.03, 10.84, 1.94], "O68": [7.63, 7.79, 6.01], "O69": [8.44, 10.92, 6.26], "O70": [6.68, 4.94, 5.61], "O71": [0.93, 1.95, 8.52], "O72": [2.21, 3.86, 9.5], "O73": [0.57, 3.97, 1.0], "O74": [9.1, 6.2, 1.45], "O75": [1.55, 7.63, 6.25], "O76": [3.39, 8.48, 7.52], "O77": [3.28, 6.01, 8.01], "O78": [5.64, 2.51, 2.51], "O79": [9.16, 0.23, 1.28], "O80": [1.66, 3.81, 6.61], "O81": [7.11, 9.7, 10.31], "O82": [8.29, 7.22, 9.16], "O83": [4.59, 4.06, 4.02], "O84": [6.38, 7.2, 0.72], "O85": [4.09, 6.06, 2.31], "O86": [1.51, 6.75, 1.33], "O87": [4.86, 3.98, 0.5], "O88": [5.26, 9.76, 6.36], "O89": [4.51, 3.19, 8.81], "O90": [9.11, 2.58, 7.05], "O91": [0.46, 6.75, 3.66], "O92": [5.56, 7.6, 8.55], "O93": [9.7, 9.16, 10.57], "O94": [8.35, 2.8, 2.16], "O95": [4.81, 8.87, 2.59], "O96": [3.57, 1.15, 7.28], "O97": [8.56, 8.64, 2.68], "O98": [4.19, 3.9, 6.51], "O99": [6.98, 2.36, 10.28], "O100": [3.71, 7.99, 10.61], "O101": [1.62, 10.07, 10.91], "O102": [6.21, 0.95, 7.76], "O103": [2.65, 10.26, 5.2], "O104": [9.19, 0.72, 3.74], "O105": [2.79, 2.45, 1.48], "O106": [7.01, 10.05, 4.48], "O107": [9.82, 9.03, 5.05], "O108": [10.35, 6.18, 9.54], "O109": [1.44, 7.9, 9.27], "P110": [1.97, 8.17, 0.34]}}, "gap_in_hse06_ev": 5.67, "gap_in_r2scan_ev": 4.57, "levels": [{"charges": "+2/+1", "above_valence_edge_in_hse06_ev": 4.7, "below_conduction_edge_in_hse06_ev": 0.97, "above_valence_edge_in_r2scan_ev": 3.72}, {"charges": "+1/0", "above_valence_edge_in_hse06_ev": 2.26, "below_conduction_edge_in_hse06_ev": 3.41, "above_valence_edge_in_r2scan_ev": 1.48}, {"charges": "0/−1", "above_valence_edge_in_hse06_ev": 5.54, "below_conduction_edge_in_hse06_ev": 0.13, "above_valence_edge_in_r2scan_ev": 4.58}, {"charges": "+2/0", "above_valence_edge_in_hse06_ev": 3.48, "below_conduction_edge_in_hse06_ev": 2.19, "above_valence_edge_in_r2scan_ev": 2.6}], "vertical_levels": [{"from_charge": "+1", "to_charge": "+2", "above_valence_edge_in_hse06_ev": 1.08, "below_conduction_edge_in_hse06_ev": 4.59}, {"from_charge": "+1", "to_charge": "0", "above_valence_edge_in_hse06_ev": 5.45, "below_conduction_edge_in_hse06_ev": 0.22}, {"from_charge": "0", "to_charge": "+1", "above_valence_edge_in_hse06_ev": 0.27, "below_conduction_edge_in_hse06_ev": 5.4}, {"from_charge": "−1", "to_charge": "0", "above_valence_edge_in_hse06_ev": 2.98, "below_conduction_edge_in_hse06_ev": 2.69}], "u_by_charge_in_hse06_ev": {"+1": -2.44, "0": 3.28}, "states_in_hse06": [{"charge": "+2", "unpaired_electrons": 0, "lowest_of_the_charges_tried_at_fermi_levels": "below 3.48 eV", "formation_energy_in_r2scan_ev": -0.74, "correction_included_in_hse06_ev": 0.87, "bonds_of_the_added_P": "O at 1.48, O at 1.54, O at 1.55, O at 1.61 Å", "unpaired_electrons_tried_in_either_method": [0], "starts": {"HSE06": 1, "r²SCAN": 8}, "largest_force_ev_per_angstrom": 0.037, "relaxed_positions_of_atoms_that_moved_over_0.15_angstrom": {"Al3": [10.46, 10.9, 10.2], "Al10": [6.71, 8.11, 9.69], "Al16": [3.7, 7.57, 8.86], "Al20": [2.22, 0.88, 8.67], "Al21": [9.6, 7.94, 9.24], "Al27": [2.18, 0.86, 1.09], "Al28": [0.47, 2.62, 6.83], "Al29": [1.35, 8.82, 7.81], "Al30": [2.46, 6.28, 3.39], "Al33": [4.9, 2.18, 7.28], "Al34": [3.73, 10.25, 6.59], "Al39": [2.87, 4.37, 7.84], "O53": [2.58, 8.11, 3.8], "O59": [0.67, 1.29, 0.21], "O64": [1.27, 10.34, 8.78], "O65": [0.57, 2.09, 2.99], "O71": [1.07, 2.15, 8.36], "O75": [1.56, 7.78, 6.31], "O76": [3.22, 8.85, 7.63], "O77": [3.21, 6.14, 7.93], "O79": [9.32, 0.27, 1.12], "O80": [1.6, 3.95, 6.5], "O82": [8.05, 7.16, 9.16], "O86": [1.44, 6.82, 1.12], "O92": [5.41, 7.78, 8.59], "O96": [3.4, 0.98, 7.35], "O100": [3.61, 7.88, 10.73], "O101": [1.76, 9.54, 11.27], "O108": [10.24, 6.28, 9.47], "O109": [1.73, 7.82, 9.35], "P110": [2.04, 7.98, 0.31]}}, {"charge": "+1", "unpaired_electrons": 1, "carriers": "on or beside the defect", "formation_energy_in_r2scan_ev": 2.98, "correction_included_in_hse06_ev": 0.23, "bonds_of_the_added_P": "O at 1.60, O at 1.61, O at 1.68, O at 1.72 Å", "atoms_with_most_spin": [{"atom": "P110", "spin": 0.49}, {"atom": "O101", "spin": 0.15, "from_the_added_atom_angstrom": 1.7, "bonds": "P at 1.68, Al at 1.90, Al at 2.05 Å"}, {"atom": "O100", "spin": 0.11, "from_the_added_atom_angstrom": 1.7, "bonds": "P at 1.72, Al at 1.81, Al at 1.89 Å"}, {"atom": "O86", "spin": 0.11, "from_the_added_atom_angstrom": 1.6, "bonds": "P at 1.61, Al at 1.79 Å"}], "unpaired_electrons_tried_in_either_method": [1], "starts": {"HSE06": 1, "r²SCAN": 16}, "largest_force_ev_per_angstrom": 0.025, "relaxed_positions_of_atoms_that_moved_over_0.15_angstrom": {"Al30": [2.48, 6.27, 3.38], "O53": [2.57, 8.08, 3.84], "O86": [1.4, 6.91, 1.1], "O101": [1.61, 10.01, 10.78], "O109": [1.5, 8.03, 9.44]}}, {"charge": "0", "unpaired_electrons": 0, "carriers": "on or beside the defect", "lowest_of_the_charges_tried_at_fermi_levels": "above 3.48 eV and below 5.54 eV", "formation_energy_in_r2scan_ev": 4.46, "bonds_of_the_added_P": "O at 1.61, O at 1.62, O at 1.73 Å", "unpaired_electrons_tried_in_either_method": [0, 2], "starts": {"HSE06": 1, "r²SCAN": 30}, "largest_force_ev_per_angstrom": 0.015, "relaxed_positions_of_atoms_that_moved_over_0.15_angstrom": {"Al20": [2.21, 0.71, 8.73], "Al30": [2.47, 6.25, 3.33], "Al33": [4.91, 2.19, 7.23], "O59": [0.37, 1.56, 0.59], "O63": [2.17, 10.76, 2.67], "O64": [1.89, 10.31, 7.66], "O86": [1.62, 6.57, 1.13], "O96": [3.48, 1.08, 7.39], "O100": [3.67, 7.72, 10.6], "O101": [1.62, 10.54, 10.27], "O109": [1.51, 7.95, 9.49], "P110": [2.07, 7.98, 0.48]}}, {"charge": "−1", "unpaired_electrons": 1, "carriers": "on or beside the defect", "lowest_of_the_charges_tried_at_fermi_levels": "above 5.54 eV", "formation_energy_in_r2scan_ev": 9.04, "correction_included_in_hse06_ev": 0.18, "bonds_of_the_added_P": "O at 1.68, O at 1.70 Å", "atoms_with_most_spin": [{"atom": "P110", "spin": 0.65}], "unpaired_electrons_tried_in_either_method": [1], "starts": {"HSE06": 1, "r²SCAN": 13}, "largest_force_ev_per_angstrom": 0.032, "relaxed_positions_of_atoms_that_moved_over_0.15_angstrom": {"Al3": [10.26, 11.04, 10.41], "Al10": [6.77, 8.05, 9.72], "Al16": [4.0, 7.32, 8.88], "Al20": [2.18, 0.69, 8.73], "Al29": [1.46, 8.61, 7.82], "Al30": [2.43, 6.27, 3.21], "Al33": [4.88, 2.18, 7.22], "O45": [7.37, 9.4, 7.69], "O59": [0.34, 1.56, 0.59], "O64": [1.88, 10.28, 7.68], "O79": [9.04, 0.35, 1.19], "O84": [6.48, 7.22, 0.87], "O86": [1.66, 6.53, 1.28], "O92": [5.69, 7.55, 8.45], "O93": [9.53, 9.3, 10.51], "O96": [3.46, 1.07, 7.39], "O100": [4.02, 7.7, 10.51], "O101": [1.56, 10.53, 10.3], "O109": [1.39, 7.98, 9.59], "P110": [1.73, 8.13, 0.68]}}]}